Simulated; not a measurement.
{"material": "amorphous SiO₂/largely crystalline HfO₂ with an oxide layer of Th", "family": "dipole layers between amorphous silica and largely crystalline hafnia", "design": {"dopant": "Th", "codopant": null, "share": 50}, "added_cations_1e14_per_cm2": {"Th": 7.26}, "method": "Learned potentials made this structure. NEP89 quenched the two films, and PET-MAD relaxed them, and then, with every mass set to 25 u, melted the middle of the stack at 5000 K, held it at 3200 K for 4.5 ps, cooled it to 1400 K in 9 ps and then to 100 K, and relaxed it. r²SCAN at 500 eV (PAW, Γ point, dipole correction) then relaxed it for up to 12 steps, towards 0.12 eV/Å. Atoms tagged 0 stayed where the potentials put them, and those tagged 2 moved as one body. The undoped stacks' and crystalline oxides' values were calculated beforehand in the DFT code, with the same PAW files. A threshold shift is the vacuum step of a blank, which is the same stack with a layer of HfO₂, less this stack's.", "check_against_measurements": "This method missed its check: for six elements, differences between mean shifts were 0.32 V off, where 0.25 was allowed and predicting no change gives 0.44. That supports a large change's direction, and not its size. The other quantities are unchecked. No measured shift was compared for Th.", "limits": "There is no silicon channel, gate metal or fixed charge, and the layer was put at the interface by hand. The potentials have no explicit long-range electrostatics. PET-MAD's energies favour large dipoles more than r²SCAN's do, so it probably exaggerates differences between layers. The slab's free faces can set its gap. The melt's height is fixed by an assumed volume for each oxide, which the added thickness mostly repeats.", "note": "This is one small glass. Its step scatters from glass to glass by 0.6 to 1.2 V, depending on the layer, so only the mean of many is a prediction. A state's shares are as the DFT code divides it among the atoms, and another division would give other shares.", "zero_of_the_shifts": "The blank only adds HfO₂ to HfO₂, which should shift nothing, yet its vacuum step lies 0.26 ± 0.05 V from that of the stack with no layer, for an unknown cause. So the zero of these shifts is unsure by about that much, and those from the blank were mostly more negative than the measured ones.", "threshold_shift_of_all_cells_V": {"mean": -0.469, "standard_error": 0.066, "cells": 127, "mean_from_the_stack_with_no_layer": -0.197}, "r2SCAN": {"vacuum_step_hafnia_less_silica_eV": -0.511, "slab_gap_eV": 4.103, "highest_filled_state_shares": {"Si": 0.02, "O": 0.94, "Hf": 0.03, "Th": 0.01}, "lowest_empty_state_shares": {"Si": 0.04, "O": 0.49, "Hf": 0.09, "Th": 0.38}, "threshold_shift_V": -0.737, "largest_force_left_eV_per_angstrom": 0.496, "dopants": {"Th": {"effective_coordination_number": 5.3, "oxygen_bond_angstrom": 2.319, "share_of_its_oxygens_on_Si": 0.6, "share_of_its_oxygens_on_Hf": 0.57}}, "Si_O_Si_bridges": 35, "oxygens_on_one_Si": 26, "O_O_bonds": 0}, "structure_from_the_learned_potentials": {"cell_angstrom": [10.5, 10.5, 30.0], "elements": "Si O O O O O O Si O Si O O Si O Si Si O O O O O O O Si O Si Si Si O Si O O Si O Si O O O Si Si O O O O O O Si Si O O O O O O Si Si O O O O O Si Si O O O O Si O Si O Si Hf O O Hf O O Hf Hf Hf O O Hf O O Hf O O O O O O Hf Hf O O Hf O O O O O O O O Hf O O Hf O O Hf Hf O O Hf O O O O O O Hf O Hf O O O Hf O O O Hf Hf Hf Hf O O O O O Hf Hf Th Th O O O O O O O O O O O O O Th Th O O Th Th Th O Th", "tags": "111010101010111010011001010101100011111010010110000111001101001101000001211112221112221121212212111211121112221221221211222121111212212121212222111111111111111111111111", "positions_angstrom": [[7.008, 2.878, 14.051], [4.212, 7.433, 10.322], [10.426, 7.044, 11.986], [4.388, 4.452, 6.242], [7.646, 8.69, 14.818], [7.135, 4.186, 6.175], [2.431, 8.109, 11.941], [8.097, 5.47, 6.551], [6.085, 1.203, 10.01], [2.338, 1.19, 5.987], [2.616, 1.466, 14.585], [5.652, 2.505, 7.62], [5.716, 7.65, 9.778], [7.498, 4.018, 10.412], [9.992, 5.886, 16.614], [0.326, 8.301, 8.612], [3.941, 9.972, 10.665], [5.387, 7.601, 8.22], [7.51, 8.94, 7.154], [6.156, 10.031, 16.594], [2.583, 4.033, 13.886], [2.685, 3.723, 7.955], [7.8, 0.941, 7.744], [0.897, 3.193, 11.072], [9.202, 10.196, 5.598], [7.342, 8.978, 16.406], [0.176, 9.542, 5.93], [8.455, 3.962, 11.791], [9.549, 5.746, 5.85], [2.435, 2.472, 13.362], [8.684, 9.62, 17.144], [5.148, 8.707, 5.958], [6.307, 1.23, 8.392], [0.181, 9.492, 7.544], [3.038, 8.592, 10.536], [3.673, 2.21, 12.331], [9.656, 8.186, 9.735], [8.179, 8.114, 12.305], [7.333, 5.21, 9.288], [5.132, 10.328, 6.215], [2.049, 4.348, 11.041], [1.743, 5.409, 6.015], [5.978, 4.854, 8.456], [8.148, 2.672, 12.789], [0.517, 6.892, 7.822], [3.542, 2.133, 9.635], [3.027, 7.85, 15.317], [0.481, 6.482, 6.248], [0.49, 7.967, 5.462], [2.345, 2.781, 5.529], [3.814, 0.568, 5.669], [6.339, 9.069, 10.198], [1.81, 8.577, 9.42], [9.954, 3.919, 11.235], [2.765, 4.144, 6.384], [6.256, 7.944, 6.89], [8.099, 5.258, 12.62], [6.883, 6.538, 10.098], [8.501, 5.274, 8.126], [6.128, 0.04, 12.347], [6.557, 0.323, 5.552], [7.849, 10.387, 6.483], [5.543, 10.32, 10.888], [4.051, 8.988, 14.852], [1.267, 0.123, 5.357], [0.94, 2.424, 9.644], [5.297, 0.058, 7.84], [2.272, 2.344, 8.7], [1.971, 1.234, 7.57], [5.749, 4.013, 7.066], [7.004, 6.656, 6.271], [9.581, 8.301, 11.396], [9.973, 2.316, 24.208], [4.648, 3.96, 20.558], [10.227, 3.763, 19.919], [0.723, 5.696, 20.543], [9.371, 8.96, 19.84], [3.575, 4.064, 24.634], [2.132, 7.563, 23.112], [4.723, 5.813, 24.2], [4.547, 4.951, 14.069], [7.04, 7.522, 20.924], [4.687, 0.611, 20.666], [9.971, 5.815, 24.216], [5.973, 5.814, 22.615], [6.015, 0.562, 24.582], [1.04, 2.344, 20.48], [1.918, 4.113, 21.067], [8.823, 7.566, 24.643], [1.07, 2.32, 12.443], [8.826, 0.572, 24.642], [2.107, 2.405, 18.794], [8.824, 4.064, 24.638], [4.722, 9.31, 24.206], [0.665, 9.464, 20.463], [0.722, 9.308, 22.631], [6.934, 5.742, 19.031], [8.429, 4.324, 19.414], [8.824, 5.011, 17.448], [0.766, 4.066, 24.58], [4.41, 7.403, 20.6], [7.393, 2.657, 18.881], [4.407, 5.786, 18.46], [3.25, 9.312, 22.818], [10.228, 0.877, 19.898], [1.818, 5.885, 18.921], [3.095, 7.561, 18.928], [8.502, 2.316, 22.818], [0.766, 0.565, 24.581], [7.388, 7.565, 23.109], [2.039, 0.527, 20.894], [3.574, 7.563, 24.633], [9.973, 9.314, 24.218], [5.526, 5.708, 20.516], [8.501, 9.317, 22.831], [3.247, 5.813, 22.817], [8.131, 7.572, 19.096], [0.729, 2.314, 22.625], [7.226, 0.668, 20.948], [6.862, 9.222, 19.083], [0.721, 5.818, 22.629], [3.253, 2.312, 22.824], [6.016, 4.07, 24.581], [5.764, 2.338, 20.383], [3.575, 0.561, 24.637], [5.533, 9.21, 20.551], [3.269, 6.497, 14.454], [4.805, 1.984, 18.514], [1.558, 9.159, 18.733], [7.389, 0.566, 23.114], [1.639, 7.594, 20.879], [8.5, 5.816, 22.828], [6.014, 7.56, 24.577], [7.941, 6.776, 13.861], [7.386, 4.066, 23.109], [3.388, 0.676, 18.914], [4.721, 2.313, 24.213], [7.212, 4.104, 21.018], [5.975, 2.32, 22.63], [9.921, 10.41, 14.875], [0.765, 7.565, 24.59], [5.976, 9.309, 22.624], [2.137, 4.063, 23.108], [2.138, 0.562, 23.11], [8.346, 10.453, 13.311], [0.502, 9.411, 16.453], [10.095, 7.343, 17.36], [4.477, 4.266, 16.04], [9.334, 6.194, 15.125], [4.174, 9.278, 18.995], [4.169, 5.369, 12.144], [9.853, 9.844, 11.78], [7.179, 7.493, 17.113], [3.039, 7.525, 16.903], [9.361, 6.172, 20.008], [6.77, 1.377, 14.567], [1.474, 8.208, 14.931], [2.936, 0.27, 16.987], [5.756, 3.525, 13.209], [2.748, 4.334, 17.574], [6.438, 5.261, 16.785], [6.141, 6.191, 14.634], [0.871, 5.019, 16.55], [4.505, 0.52, 15.418], [4.546, 3.525, 10.942], [1.822, 6.156, 12.597], [7.331, 3.833, 15.293], [8.234, 0.504, 18.976]]}, "structure_after_r2SCAN": {"cell_angstrom": [10.5, 10.5, 30.0], "elements": "Si O O O O O O Si O Si O O Si O Si Si O O O O O O O Si O Si Si Si O Si O O Si O Si O O O Si Si O O O O O O Si Si O O O O O O Si Si O O O O O Si Si O O O O Si O Si O Si Hf O O Hf O O Hf Hf Hf O O Hf O O Hf O O O O O O Hf Hf O O Hf O O O O O O O O Hf O O Hf O O Hf Hf O O Hf O O O O O O Hf O Hf O O O Hf O O O Hf Hf Hf Hf O O O O O Hf Hf Th Th O O O O O O O O O O O O O Th Th O O Th Th Th O Th", "tags": "111010101010111010011001010101100011111010010110000111001101001101000001211112221112221121212212111211121112221221221211222121111212212121212222111111111111111111111111", "positions_angstrom": [[7.198, 3.068, 13.966], [4.186, 7.445, 10.307], [10.182, 7.193, 12.324], [4.388, 4.452, 6.242], [8.096, 8.904, 14.625], [7.135, 4.186, 6.175], [2.291, 7.981, 11.846], [8.097, 5.47, 6.551], [6.075, 1.191, 10.003], [2.338, 1.19, 5.987], [2.41, 1.438, 14.527], [5.652, 2.505, 7.62], [5.689, 7.686, 9.785], [7.533, 4.036, 10.337], [10.26, 6.247, 16.451], [0.326, 8.301, 8.612], [3.843, 9.97, 10.697], [5.387, 7.601, 8.22], [7.51, 8.94, 7.154], [6.208, 10.136, 16.014], [2.675, 4.125, 13.96], [2.685, 3.723, 7.955], [7.8, 0.941, 7.744], [0.93, 3.368, 11.028], [9.202, 10.196, 5.598], [7.557, 9.335, 16.124], [0.176, 9.542, 5.93], [8.514, 4.12, 11.668], [9.549, 5.746, 5.85], [2.367, 2.58, 13.438], [8.762, 10.162, 16.925], [5.148, 8.707, 5.958], [6.307, 1.23, 8.392], [0.181, 9.492, 7.544], [2.985, 8.561, 10.52], [3.684, 2.264, 12.481], [9.697, 8.106, 9.749], [8.102, 8.449, 12.038], [7.321, 5.247, 9.267], [5.132, 10.328, 6.215], [2.111, 4.479, 11.06], [1.743, 5.409, 6.015], [5.978, 4.854, 8.456], [8.258, 2.834, 12.654], [0.517, 6.892, 7.822], [3.517, 2.186, 9.692], [2.997, 8.156, 15.132], [0.481, 6.482, 6.248], [0.49, 7.967, 5.462], [2.345, 2.781, 5.529], [3.814, 0.568, 5.669], [6.249, 9.118, 10.234], [1.806, 8.592, 9.366], [10.016, 4.164, 11.122], [2.765, 4.144, 6.384], [6.256, 7.944, 6.89], [8.077, 5.401, 12.464], [6.861, 6.569, 10.078], [8.501, 5.274, 8.126], [5.918, 0.171, 12.398], [6.557, 0.323, 5.552], [7.849, 10.387, 6.483], [5.437, 10.368, 10.91], [3.94, 9.214, 14.421], [1.267, 0.123, 5.357], [0.938, 2.53, 9.635], [5.297, 0.058, 7.84], [2.272, 2.344, 8.7], [1.971, 1.234, 7.57], [5.749, 4.013, 7.066], [7.004, 6.656, 6.271], [9.623, 8.43, 11.366], [10.015, 3.032, 24.034], [4.696, 4.781, 20.476], [10.24, 4.466, 20.07], [0.798, 6.369, 20.359], [9.437, 9.65, 19.599], [3.617, 4.781, 24.461], [2.174, 8.28, 22.939], [4.765, 6.529, 24.027], [4.755, 5.252, 14.089], [7.077, 8.225, 20.737], [4.775, 1.394, 20.337], [10.013, 6.532, 24.043], [6.015, 6.53, 22.442], [6.057, 1.279, 24.408], [1.124, 3.009, 20.324], [2.035, 4.794, 20.858], [8.865, 8.283, 24.469], [1.046, 2.545, 12.429], [8.868, 1.288, 24.469], [2.055, 2.964, 18.551], [8.866, 4.78, 24.464], [4.764, 10.027, 24.033], [0.739, 10.21, 20.233], [0.764, 10.025, 22.457], [7.023, 6.347, 18.84], [8.514, 4.98, 19.364], [9.16, 5.389, 17.392], [0.808, 4.783, 24.407], [4.446, 8.196, 20.543], [7.446, 3.349, 18.706], [4.415, 6.666, 18.45], [3.292, 10.028, 22.645], [10.226, 1.596, 19.813], [1.848, 6.548, 18.727], [3.13, 8.268, 18.817], [8.544, 3.033, 22.645], [0.808, 1.282, 24.407], [7.43, 8.282, 22.936], [2.074, 1.224, 20.785], [3.617, 8.28, 24.46], [10.016, 10.031, 24.044], [5.569, 6.514, 20.323], [8.543, 10.034, 22.658], [3.289, 6.53, 22.644], [8.135, 8.24, 18.979], [0.771, 3.031, 22.452], [7.272, 1.332, 20.747], [6.868, 9.924, 18.846], [0.763, 6.535, 22.456], [3.296, 3.029, 22.651], [6.058, 4.787, 24.408], [5.812, 3.155, 20.216], [3.617, 1.278, 24.464], [5.567, 9.982, 20.367], [3.372, 6.669, 14.583], [4.702, 3.122, 18.472], [1.586, 10.064, 18.435], [7.431, 1.283, 22.941], [1.692, 8.336, 20.623], [8.542, 6.533, 22.654], [6.057, 8.276, 24.403], [8.25, 7.051, 13.55], [7.428, 4.783, 22.936], [3.539, 1.444, 18.562], [4.764, 3.03, 24.04], [7.244, 4.778, 20.883], [6.018, 3.036, 22.457], [10.044, 10.818, 14.57], [0.807, 8.282, 24.417], [6.018, 10.026, 22.45], [2.179, 4.78, 22.935], [2.18, 1.279, 22.936], [8.536, 10.729, 13.1], [0.548, 9.738, 16.148], [10.306, 7.786, 17.0], [4.859, 4.821, 16.09], [9.401, 6.325, 15.02], [4.168, 9.981, 18.865], [4.167, 5.518, 12.206], [10.074, 9.938, 11.638], [7.441, 7.938, 16.973], [2.92, 8.346, 16.729], [9.435, 6.868, 19.796], [7.035, 1.55, 14.435], [1.44, 8.265, 14.63], [3.849, 1.196, 16.706], [5.822, 3.64, 13.29], [3.102, 4.909, 17.664], [6.965, 5.644, 16.524], [6.427, 6.436, 14.394], [1.163, 5.471, 16.355], [4.712, 0.722, 14.722], [4.438, 3.672, 11.035], [1.732, 6.215, 12.905], [7.643, 3.979, 15.178], [8.31, 1.145, 18.792]]}, "run_times": ["melt and quench of 2 cells with the learned potential PET-MAD, 64 runs (168 atoms): 2,776 to 5,001 s each on 4 vCPUs (AMD EPYC, Intel Xeon).", "r²SCAN relaxation, 127 runs (168 atoms): 162 to 802 s each on 16 vCPUs (AMD EPYC, Intel Xeon).", "HSE06 single point, 4 runs (168 atoms): 509 to 933 s each on 16 vCPUs (AMD EPYC, Intel Xeon)."]}